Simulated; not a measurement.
{"formula": "C13H17Cl2NO", "space_group": "P2_1", "property": "Bader charges", "method": {"name": "r²SCAN+rVV10, with Bader's analysis of the density", "program": "our DFT code", "known_error": "In our tests on over 100 crystals, our DFT code's and VASP's mean charges of an element differed by 0.01 e in the median, and by about 0.3 e at most, in perchlorates, where our DFT code's match a calculation with all the electrons."}, "notes": ["Sites are numbered by element in the order of the structure's list, and are given only where an element's atoms differ by 0.05 e or more.", "A Bader charge is not an oxidation state: in a salt it's usually smaller, and in an alloy it also counts how the atoms share the space.", "Our own script averages the atoms' charges, and gives any maximum of the density on a bond between two like atoms of a non-metal or metalloid to those atoms.", "The remaining notes are on the crystal's structure and ground state.", "In a crystal of molecules, the gap in r²SCAN+rVV10 was typically 35 to 45% narrower than by G₀W₀ in our tests."], "values": {"mean_charges_e": {"C": 0.11, "H": 0.11, "O": -1.2, "N": -1.1, "Cl": -0.5}, "charges_of_unlike_sites_e": {"C1": 0.02, "C2": -0.03, "C3": 1.04, "C4": 0.01, "C5": -0.02, "C6": 0.03, "C7": 0.27, "C8": 0.0, "C9": 0.01, "C10": -0.04, "C11": -0.04, "C12": -0.03, "C13": 0.26, "H1": 0.05, "H2": 0.0, "H3": 0.03, "H4": 0.05, "H5": 0.05, "H6": 0.02, "H7": 0.05, "H8": 0.06, "H9": 0.05, "H10": 0.1, "H11": 0.11, "H12": 0.06, "H13": 0.07, "H14": 0.49, "H15": 0.48, "H16": 0.06, "H17": 0.09, "Cl1": -0.24, "Cl2": -0.77}, "mean_basin_volumes_Å3": {"C": 9.2, "H": 5.9, "O": 19.4, "N": 9.9, "Cl": 31.9}}, "structure": {"cell": {"a": 8.24, "b": 6.99, "c": 11.342, "beta": 102.97}, "sites": [["C", "2a", 0.0209, 0, 0.3001], ["C", "2a", 0.0898, 0.1641, 0.7415], ["C", "2a", 0.0787, 0.5981, 0.3254], ["C", "2a", 0.1192, 0.3629, 0.6907], ["C", "2a", 0.1897, 0.9179, 0.3623], ["C", "2a", 0.2208, 0.5856, 0.0955], ["C", "2a", 0.224, 0.7237, 0.3061], ["C", "2a", 0.2444, 0.7397, 0.1765], ["C", "2a", 0.2567, 0.5988, 0.9819], ["C", "2a", 0.303, 0.9098, 0.136], ["C", "2a", 0.314, 0.7696, 0.944], ["C", "2a", 0.3357, 0.9259, 0.0216], ["C", "2a", 0.4616, 0.2276, 0.6287], ["H", "2a", 0.0029, 0.1371, 0.3418], ["H", "2a", 0.0187, 0.0289, 0.2048], ["H", "2a", 0.0927, 0.1758, 0.8382], ["H", "2a", 0.1247, 0.3485, 0.5958], ["H", "2a", 0.1818, 0.0588, 0.7279], ["H", "2a", 0.2396, 0.4204, 0.7381], ["H", "2a", 0.1916, 0.8908, 0.4578], ["H", "2a", 0.2402, 0.4737, 0.9243], ["H", "2a", 0.2902, 0.019, 0.36], ["H", "2a", 0.3281, 0.032, 0.196], ["H", "2a", 0.3424, 0.7781, 0.8551], ["H", "2a", 0.381, 0.0609, 0.9946], ["H", "2a", 0.3634, 0.1726, 0.5561], ["H", "2a", 0.3745, 0.6542, 0.4751], ["H", "2a", 0.3893, 0.4933, 0.3675], ["H", "2a", 0.4378, 0.1861, 0.7155], ["H", "2a", 0.4687, 0.3826, 0.6225], ["O", "2a", 0.1018, 0.4767, 0.4038], ["N", "2a", 0.3802, 0.6389, 0.3842], ["Cl", "2a", 0.1441, 0.3676, 0.1324], ["Cl", "2a", 0.447, 0.7516, 0.6538]], "relaxed_in": "r²SCAN+rVV10", "starting_structure": "a measured one from the Crystallography Open Database"}, "ground_state": {"method": "r²SCAN+rVV10", "program": "our DFT code", "energy_above_hull_meV_per_atom": 164, "magnetic_order": "none"}, "run_times": {"this_property": ["Our DFT code, r²SCAN+rVV10 single point with Bader charges (68 atoms, 60 k-points): 39 s on 16 vCPUs (AMD EPYC)."]}}